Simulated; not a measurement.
{"formula": "C12H21NO2", "space_group": "Cc", "property": "Bader charges", "method": {"name": "r²SCAN+rVV10, with Bader's analysis of the density", "program": "our DFT code", "known_error": "In our tests on over 100 crystals, our DFT code's and VASP's mean charges of an element differed by 0.01 e in the median, and by about 0.3 e at most, in perchlorates, where our DFT code's match a calculation with all the electrons."}, "notes": ["Sites are numbered by element in the order of the structure's list, and are given only where an element's atoms differ by 0.05 e or more.", "A Bader charge is not an oxidation state: in a salt it's usually smaller, and in an alloy it also counts how the atoms share the space.", "Our own script averages the atoms' charges, and gives any maximum of the density on a bond between two like atoms of a non-metal or metalloid to those atoms.", "The remaining notes are on the crystal's structure and ground state.", "In a crystal of molecules, the gap in r²SCAN+rVV10 was typically 35 to 45% narrower than by G₀W₀ in our tests."], "values": {"mean_charges_e": {"C": 0.17, "H": 0.08, "O": -1.19, "N": -1.32}, "charges_of_unlike_sites_e": {"C1": 0.94, "C2": 0.02, "C3": -0.02, "C4": -0.03, "C5": 0.01, "C6": 0.51, "C7": -0.02, "C8": 0.03, "C9": 0.01, "C10": 0.55, "C11": 0.12, "C12": -0.03, "H1": 0.62, "H2": 0.01, "H3": 0.01, "H4": 0.02, "H5": 0.05, "H6": 0.02, "H7": 0.0, "H8": 0.03, "H9": 0.01, "H10": 0.01, "H11": 0.02, "H12": 0.02, "H13": 0.63, "H14": 0.0, "H15": 0.02, "H16": 0.01, "H17": 0.04, "H18": 0.01, "H19": 0.01, "H20": 0.02, "H21": 0.02}, "mean_basin_volumes_Å3": {"C": 7.8, "H": 6.0, "O": 14.5, "N": 23.6}}, "structure": {"cell": {"a": 6.698, "b": 20.141, "c": 8.355, "beta": 102.48}, "sites": [["C", "4a", 0, 0.0398, 0], ["C", "4a", 0.0017, 0.1981, 0.752], ["C", "4a", 0.0628, 0.4559, 0.3432], ["C", "4a", 0.0743, 0.1393, 0.2369], ["C", "4a", 0.0805, 0.1391, 0.8624], ["C", "4a", 0.144, 0.3519, 0.1919], ["C", "4a", 0.2004, 0.38, 0.6646], ["C", "4a", 0.2286, 0.4123, 0.2976], ["C", "4a", 0.3149, 0.3205, 0.1215], ["C", "4a", 0.3836, 0.356, 0.5996], ["C", "4a", 0.4171, 0.3952, 0.4417], ["C", "4a", 0.4691, 0.1279, 0.5517], ["H", "4a", -0.012, 0.2717, 0.2201], ["H", "4a", 0.0154, 0.4116, 0.9782], ["H", "4a", 0.0519, 0.1705, 0.3382], ["H", "4a", 0.0577, 0.3684, 0.5791], ["H", "4a", 0.1003, 0.0888, 0.2838], ["H", "4a", 0.1246, 0.2144, 0.6937], ["H", "4a", 0.1299, 0.4929, 0.4343], ["H", "4a", 0.1342, 0.1015, 0.7872], ["H", "4a", 0.212, 0.154, 0.9571], ["H", "4a", 0.2107, 0.1568, 0.1983], ["H", "4a", 0.2011, 0.354, 0.7791], ["H", "4a", 0.2072, 0.4333, 0.6893], ["H", "4a", 0.2411, 0.283, 0.4689], ["H", "4a", 0.2534, 0.2772, 0.0478], ["H", "4a", 0.3007, 0.442, 0.2156], ["H", "4a", 0.3593, 0.357, 0.0385], ["H", "4a", 0.3361, 0.1109, 0.5954], ["H", "4a", 0.4246, 0.1707, 0.4718], ["H", "4a", 0.4674, 0.26, 0.324], ["H", "4a", 0.4795, 0.0175, 0.7355], ["H", "4a", 0.451, 0.0723, 0.8917], ["O", "4a", 0.0657, 0.3048, 0.2939], ["O", "4a", 0.3581, 0.2869, 0.563], ["N", "4a", 0.0618, 0.0122, 0.5433]], "relaxed_in": "r²SCAN+rVV10", "starting_structure": "a measured one from the Crystallography Open Database"}, "ground_state": {"method": "r²SCAN+rVV10", "program": "our DFT code", "energy_above_hull_meV_per_atom": 119, "magnetic_order": "none"}, "notes_on_the_results": {"notes": ["The remaining notes are on the crystal's structure and ground state.", "Its volume ends 8% smaller than in the measured structure from which it began. The calculation leaves out thermal and zero-point expansion."]}, "run_times": {"this_property": ["Our DFT code, r²SCAN+rVV10 single point with Bader charges (72 atoms, 80 k-points): 25 s on 16 vCPUs (AMD EPYC)."]}}